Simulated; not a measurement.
{"series": "A radical breaks one of a surface atom's bonds (the etchant: Br; the surface: Ge(110), with one F on each top Ge atom; the site: 1; the atom's end groups at first: F; the atom that the radical attacks: the reacting one; the kind of bond: one to the solid; the earlier steps' gas: F₂)", "what_changes": "the number of earlier steps on that atom", "about": "These values are gathered from the members' own records, and the series may have further members that aren't given here. A pair of members is compared in the methods that have both. The methods disagree on it if two put it in opposite orders, each by more than any stated margin, and it's otherwise too close to tell if one is within that margin. Signs are counted likewise. A percentage is null where the mean size is within the margin. Agreement between methods doesn't show that they're right.", "quantities": [{"quantity": "the largest rise on the whole way from the reactants to the products, any desorption included, in eV", "methods_and_checks": [{"for": ["0, (*Ge)(*GeF)₂GeF, bond to *GeF (a chain bond)", "2, (*Ge)GeF₃, bond to *Ge (a back bond)"], "about": "Plane-wave PAW DFT on slabs in the DFT code, with no zero-point terms. A learned potential proposed the structures, r²SCAN+rVV10 converged them, and any other method is a single point on those. For five abstractions of H from silanes and germane by H or Br atoms in the gas, whose measured activation energies are 0.03 to 0.22 eV, r²SCAN+rVV10 and HSE06-D3(BJ) gave no barrier, and CCSD(T) on r²SCAN+rVV10's paths was 67% too low, so all missed our mark. The highest step of one atom's removal didn't predict the measured activation energies of eight whole etches of Si and SiO₂, and missed our mark. Three of those, all by halogens or their atoms, had a stage for which no path to a stable product was found, and the other five were off by 0.8 eV on average (about 80%). RPBE has no dispersion term, so can put a state that dispersion binds, as it does a large adsorbed molecule, far too high. The methods' agreement is therefore also counted without it. A value “on a cluster” is a hybrid's on the slab, corrected to the named method on a cluster that is cut from it, and so isn't independent of that hybrid's."}, {"for": ["1, (*Ge)(*GeF)GeF₂, bond to *GeF (a chain bond)"], "about": "Plane-wave PAW DFT on slabs in the DFT code, with no zero-point terms. A learned potential proposed the structures, r²SCAN+rVV10 converged them, and any other method is a single point on those. For five abstractions of H from silanes and germane by H or Br atoms in the gas, whose measured activation energies are 0.03 to 0.22 eV, r²SCAN+rVV10 and HSE06-D3(BJ) gave no barrier, and CCSD(T) on r²SCAN+rVV10's paths was 67% too low, so all missed our mark. The highest step of one atom's removal didn't predict the measured activation energies of eight whole etches of Si and SiO₂, and missed our mark. Three of those, all by halogens or their atoms, had a stage for which no path to a stable product was found, and the other five were off by 0.8 eV on average (about 80%). RPBE has no dispersion term, so can put a state that dispersion binds, as it does a large adsorbed molecule, far too high. The methods' agreement is therefore also counted without it."}], "members": [{"member": "0, (*Ge)(*GeF)₂GeF, bond to *GeF (a chain bond)", "note": "Only a later part of the step has a saddle. "}, {"member": "1, (*Ge)(*GeF)GeF₂, bond to *GeF (a chain bond)", "note": "No saddle was found. Its own record lists a doubt. Earlier steps pressed their atoms into a tight place, and the value includes the relief of any strain there.", "r²SCAN+rVV10": 0.0}, {"member": "2, (*Ge)GeF₃, bond to *Ge (a back bond)", "note": "Its own record lists a doubt. Earlier steps left its group in a pit, and the value includes the relief of any strain there. Its path was found by leading the etchant in along one line, and a free one may react elsewhere first.", "r²SCAN+rVV10": 0.64, "HSE06-D3(BJ)": 0.5, "rev-vdW-DF2": 0.4, "RPBE": 0.44, "ωB97M-V on a cluster": 0.49}]}, {"quantity": "the reaction energy, in eV", "methods_and_checks": [{"for": ["0, (*Ge)(*GeF)₂GeF, bond to *GeF (a chain bond)", "2, (*Ge)GeF₃, bond to *Ge (a back bond)"], "about": "Plane-wave PAW DFT on slabs in the DFT code, with no zero-point terms. A learned potential proposed the structures, r²SCAN+rVV10 converged them, and any other method is a single point on those. For five abstractions of H from silanes and germane by H or Br atoms in the gas, whose measured activation energies are 0.03 to 0.22 eV, r²SCAN+rVV10 and HSE06-D3(BJ) gave no barrier, and CCSD(T) on r²SCAN+rVV10's paths was 67% too low, so all missed our mark. The highest step of one atom's removal didn't predict the measured activation energies of eight whole etches of Si and SiO₂, and missed our mark. Three of those, all by halogens or their atoms, had a stage for which no path to a stable product was found, and the other five were off by 0.8 eV on average (about 80%). RPBE has no dispersion term, so can put a state that dispersion binds, as it does a large adsorbed molecule, far too high. The methods' agreement is therefore also counted without it. A value “on a cluster” is a hybrid's on the slab, corrected to the named method on a cluster that is cut from it, and so isn't independent of that hybrid's."}, {"for": ["1, (*Ge)(*GeF)GeF₂, bond to *GeF (a chain bond)"], "about": "Plane-wave PAW DFT on slabs in the DFT code, with no zero-point terms. A learned potential proposed the structures, r²SCAN+rVV10 converged them, and any other method is a single point on those. For five abstractions of H from silanes and germane by H or Br atoms in the gas, whose measured activation energies are 0.03 to 0.22 eV, r²SCAN+rVV10 and HSE06-D3(BJ) gave no barrier, and CCSD(T) on r²SCAN+rVV10's paths was 67% too low, so all missed our mark. The highest step of one atom's removal didn't predict the measured activation energies of eight whole etches of Si and SiO₂, and missed our mark. Three of those, all by halogens or their atoms, had a stage for which no path to a stable product was found, and the other five were off by 0.8 eV on average (about 80%). RPBE has no dispersion term, so can put a state that dispersion binds, as it does a large adsorbed molecule, far too high. The methods' agreement is therefore also counted without it."}], "members": [{"member": "0, (*Ge)(*GeF)₂GeF, bond to *GeF (a chain bond)", "note": "Its own record lists a doubt. ", "r²SCAN+rVV10": -0.71, "HSE06-D3(BJ)": -0.49, "rev-vdW-DF2": -0.79, "RPBE": 0.17, "ωB97M-V on a cluster": -0.51}, {"member": "1, (*Ge)(*GeF)GeF₂, bond to *GeF (a chain bond)", "note": "Its own record lists a doubt. Earlier steps pressed their atoms into a tight place, and the value includes the relief of any strain there.", "r²SCAN+rVV10": -1.53, "HSE06-D3(BJ)": -1.38, "rev-vdW-DF2": -1.52, "RPBE": -0.85}, {"member": "2, (*Ge)GeF₃, bond to *Ge (a back bond)", "note": "Its own record lists a doubt. Earlier steps left its group in a pit, and the value includes the relief of any strain there.", "r²SCAN+rVV10": -1.43, "HSE06-D3(BJ)": -1.67, "rev-vdW-DF2": -1.79, "RPBE": -3.0, "ωB97M-V on a cluster": -1.51}], "agreement": {"margin": 0.03, "all methods but RPBE and ωB97M-V on a cluster": {"on_each_member's_sign": {"agree": 3, "disagree": 0}, "on_each_pair's_order": {"agree": 2, "disagree": 1}}, "all methods": {"on_each_member's_sign": {"agree": 2, "disagree": 1}, "on_each_pair's_order": {"agree": 2, "disagree": 1}}, "HSE06-D3(BJ) against r²SCAN+rVV10": {"on_each_member's_sign": {"agree": 3, "disagree": 0}, "on_each_pair's_order": {"agree": 2, "disagree": 1}, "mean_difference": 0.0433, "mean_absolute_difference_as_percent_of_the_mean_size": 16.6, "mean_absolute_difference_in_changes_between_members_as_percent_of_their_mean_size": 56.1}, "rev-vdW-DF2 against r²SCAN+rVV10": {"on_each_member's_sign": {"agree": 3, "disagree": 0}, "on_each_pair's_order": {"agree": 2, "disagree": 1}, "mean_difference": -0.143, "mean_absolute_difference_as_percent_of_the_mean_size": 12.3, "mean_absolute_difference_in_changes_between_members_as_percent_of_their_mean_size": 45.1}, "RPBE against r²SCAN+rVV10": {"on_each_member's_sign": {"agree": 2, "disagree": 1}, "on_each_pair's_order": {"agree": 2, "disagree": 1}, "mean_difference": -0.00333, "mean_absolute_difference_as_percent_of_the_mean_size": 85.3, "mean_absolute_difference_in_changes_between_members_as_percent_of_their_mean_size": 298.8}, "ωB97M-V on a cluster against r²SCAN+rVV10": {"on_each_member's_sign": {"agree": 2, "disagree": 0}, "on_each_pair's_order": {"agree": 1, "disagree": 0}, "mean_difference": 0.06, "mean_absolute_difference_as_percent_of_the_mean_size": 13.1, "mean_absolute_difference_in_changes_between_members_as_percent_of_their_mean_size": 38.9}}}]}